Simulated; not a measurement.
{"formula": "Y3TaO7", "space_group": "Cmcm", "property": "Seebeck coefficient against doping and temperature", "of": {"carriers": "electrons"}, "method": {"name": "Boltzmann equation at a constant relaxation time, on HSE06's bands with spin–orbit coupling, as our own script fitted them to its levels and r²SCAN's", "program": "The DFT code and BoltzTraP2 26.3.1"}, "notes": ["BoltzTraP2 interpolated the bands from 125 k-points that symmetry leaves distinct, and misses further points near the edges by about 1 meV.", "Each mass is that of one parabolic band with as many electrons and the same conductivity or Seebeck coefficient.", "The values without an axis are for grains of all orientations side by side.", "While one sign of carrier conducts, the coefficient depends on how the relaxation time changes with energy, and not on its length. The second set of values has scattering in proportion to the density of states, which in doped crystals missed measurements by more, nearly always falling short, and sometimes had the wrong sign.", "The highest power factor is sought among the dopings of 10¹⁷ to 10²¹ per cm³ that give the coefficient the carriers' own sign, and leave the Fermi level within 0.5 eV of the gap.", "Doping only moves the Fermi level in the static crystal's bands, which is crude at 10²¹ per cm³. Phonon drag and polarons are left out, and whether the crystal can be so doped or so heated isn't calculated.", "The remaining notes are on the crystal's structure and ground state.", "In a wide-gap oxide of Ti, V, Nb, Ta, Mo or W, the gap in r²SCAN is typically 0 to 15% below the measured edge of absorption, by our tests.", "With spin–orbit coupling a gap in r²SCAN is usually too narrow, so it needn't be nearer the real one than the gap without."], "caution": "Some of these results are doubtful; see the notes after them.", "structure": {"cell": {"a": 7.405, "b": 10.488, "c": 7.466}, "sites": [["Y", "4a", 0, 0, 0], ["Y", "8g", 0.2329, 0.267, 0.25], ["Ta", "4b", 0, 0.5, 0], ["O", "4c", 0, 0.138, 0.25], ["O", "4c", 0, 0.4342, 0.25], ["O", "4c", 0, 0.8709, 0.25], ["O", "16h", 0.1968, 0.3754, 0.532]], "relaxed_in": "r²SCAN", "starting_structure": "a calculated one from the Materials Project"}, "values": {"net_doping_per_cm3": [1e+18, 1e+19, 1e+20, 1e+21], "seebeck_coefficient_microvolt_per_K": {"300 K": [-618, -421, -238, -84], "600 K": [-717, -519, -323, -138], "900 K": [-759, -561, -363, -169]}, "seebeck_coefficient_with_scattering_by_density_of_states_microvolt_per_K": {"300 K": [-510, -315, -141, -43], "600 K": [-638, -440, -248, -89], "900 K": [-701, -503, -307, -125]}, "seebeck_coefficient_by_axis_microvolt_per_K": {"a": {"300 K": [-602, -406, -226, -82], "600 K": [-713, -515, -320, -141], "900 K": [-763, -565, -367, -177]}, "b": {"300 K": [-597, -401, -217, -53], "600 K": [-684, -486, -289, -101], "900 K": [-728, -529, -332, -138]}, "c": {"300 K": [-628, -431, -246, -92], "600 K": [-726, -528, -332, -145], "900 K": [-766, -567, -369, -174]}}, "conductivity_over_relaxation_time_1e18_per_ohm_m_s": {"300 K": [0.015, 0.15, 1.4, 11], "600 K": [0.011, 0.11, 1.1, 9.1], "900 K": [0.0084, 0.084, 0.83, 7.3]}, "conductivity_over_relaxation_time_by_axis_1e18_per_ohm_m_s": {"a": {"300 K": [0.0051, 0.05, 0.46, 3.3], "600 K": [0.0035, 0.035, 0.34, 2.8], "900 K": [0.0027, 0.027, 0.26, 2.3]}, "b": {"300 K": [0.01, 0.1, 0.91, 5.7], "600 K": [0.006, 0.06, 0.57, 4.1], "900 K": [0.004, 0.04, 0.39, 3.0]}, "c": {"300 K": [0.029, 0.29, 2.8, 24], "600 K": [0.023, 0.23, 2.3, 20], "900 K": [0.019, 0.19, 1.8, 17]}}, "fermi_level_above_the_conduction_band_bottom_eV": {"300 K": [-0.11, -0.05, 0.01, 0.11], "600 K": [-0.3, -0.18, -0.06, 0.09], "900 K": [-0.51, -0.34, -0.15, 0.04]}, "conductivity_mass_in_electron_masses": {"300 K": [1.9, 1.9, 2.0, 2.6], "600 K": [2.6, 2.6, 2.6, 3.1], "900 K": [3.3, 3.3, 3.4, 3.9]}, "seebeck_mass_in_electron_masses": {"300 K": [2.6, 2.6, 2.8, 2.9], "600 K": [2.8, 2.8, 2.8, 2.7], "900 K": [2.6, 2.6, 2.6, 2.4]}, "highest_power_factor_over_relaxation_time_1e10_W_per_m_K2_s": {"300 K": 10, "600 K": 18, "900 K": 21}, "doping_at_that_power_factor_per_cm3": {"300 K": 4e+20, "600 K": 6e+20, "900 K": 8e+20}, "seebeck_coefficient_at_that_power_factor_microvolt_per_K": {"300 K": -148, "600 K": -173, "900 K": -188}, "gap_of_these_bands_eV": 5.07}, "ground_state": {"method": "r²SCAN", "program": "dft", "energy_above_hull_meV_per_atom": 0, "magnetic_order": "none"}, "notes_on_the_results": {"notes": ["The bands are r²SCAN's, corrected by a fit to HSE06's own levels at 38 k-points. Near the edges the fit misses a point that is left out of it by about 3 meV, on average.", "The bands have a gap of 5.07 eV, against a gap of 3.96 eV in r²SCAN with spin–orbit coupling.", "Within 0.3 eV of their bottom, the conduction bands have minima at Γ (one valley), at the zone-boundary point k = (0, 1, 0) (one valley, 0.13 eV higher) and at Γ (one valley, 0.14 eV higher). Here k is in the reciprocal axes of the conventional cell. Valleys with a barrier of under 15 meV between them count as one."], "on_the_method": {"known_error": "In our only tests with gaps over 1 eV in r²SCAN, on three oxides and TiCoSb, whose gaps reach 2.2 eV, it fell short of all 14 measured coefficients, typically by a third."}}, "run_times": {"this_property": ["r²SCAN+SOC single point with band energies, 5 runs (22 atoms, 36 k-points): from 10 s (bands at 4 k-points) to 36 s (bands at 65 k-points) on 16 vCPUs (AMD EPYC), summing to 2.0 min.", "Gaussian-process model of a hybrid's correction to the bands, 3 runs: 1 to 2 s each on 4 vCPUs (AMD EPYC), summing to 5 s.", "HSE06+SOC single point with band energies, 5 runs (22 atoms, 3×3×3 k-mesh, bands at 6 k-points, light settings): 82 s to 1.7 min each on 32 vCPUs (AMD EPYC), summing to 7.7 min.", "BoltzTraP2, band interpolation and Boltzmann transport (22 atoms, 18 bands, 125 irreducible k-points): 6 s on 4 vCPUs (AMD EPYC).", "BoltzTraP2, band interpolation and search for valleys (22 atoms, 18 bands, 125 irreducible k-points): 3 s on 4 vCPUs (AMD EPYC).", "Together these used 4.7 vCPU-hours."]}}